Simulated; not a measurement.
{"formula": "Ni2CuIn", "space_group": "Pmmn", "property": "electric field gradients and quadrupole couplings", "method": {"name": "r²SCAN", "program": "our DFT code", "known_error": "In our tests on 74 crystals, 83 quadrupole couplings of various elements lay typically 10% from the measured ones, and within 25% four times in five, though small ones can be far off."}, "notes": ["The gradients are for atoms at rest. Vzz is the tensor's principal value of largest size. A coupling is the size of eQVzz/h, for the isotope's tabulated quadrupole moment Q (Stone, IAEA, INDC(NDS)-0833, 2021).", "Spin–orbit coupling is left out, which can move the gradients at and beside In. In our tests it moved some heavy elements' by next to nothing, and Bi's in Bi₂Se₃ by over half.", "The gradient at Ni is less sure than the known error says. In our repeats of gradients over 0.3 × 10²¹ V/m² that passed our other checks, our DFT code's and VASP's sizes differed by over a quarter at 17 of 48 sites of Ni and 12 of 44 of Ir, against 4% of all others."], "caution": "Some of these results are doubtful; see the notes after them.", "structure": {"origin_choice": 2, "cell": {"a": 4.257, "b": 5.409, "c": 4.487}, "sites": [["Ni", "4e", 0.25, 0.5028, 0.1744], ["Cu", "2a", 0.25, 0.25, 0.7086], ["In", "2b", 0.25, 0.75, 0.6766]], "relaxed_in": "r²SCAN", "starting_structure": "a calculated one from the Alexandria database"}, "values": {"sites": {"Ni": {"Vzz_1e21_V_per_m2": 0.84, "asymmetry": 0.14, "isotope": "61Ni", "quadrupole_coupling_size_MHz": 3.3, "highest_NQR_line_MHz": 1.66}, "Cu": {"Vzz_1e21_V_per_m2": 0.65, "asymmetry": 0.71, "Vzz_axis": "along b (towards a neighbouring In)", "isotope": "63Cu", "quadrupole_coupling_size_MHz": 3.47, "highest_NQR_line_MHz": 1.87}, "In": {"Vzz_1e21_V_per_m2": -2.21, "asymmetry": 0.47, "isotope": "115In", "quadrupole_coupling_size_MHz": 41.2, "highest_NQR_line_MHz": 6.75}}}, "ground_state": {"method": "r²SCAN", "program": "our DFT code", "energy_above_hull_meV_per_atom": 52, "magnetic_order": "none"}, "notes_on_the_results": {"notes": ["By Löwdin's projections, Cu's d orbitals hold 9.74 electrons, and dxy + dx²−y² − (dxz + dyz)/2 − dz² is 0.00, with z along the axis of Vzz. These counts move charge from anions to cations, so they compare only between sites with like neighbours, and to about 0.03 electron. A positive imbalance makes Vzz more positive, but uneven p orbitals, which aren't counted, often outweigh it.", "At Ni and In, a coarser mesh of k-points may change the gradient by up to a quarter, or by 0.04 × 10²¹ V/m² where it is small.", "The remaining notes are on the crystal's structure and ground state.", "Another structure of this formula, one from Alexandria in space group I4/mmm, lies 6 meV per atom below the crystal."]}, "run_times": {"this_property": ["Our DFT code, r²SCAN single point with electric field gradients, 2 runs (8 atoms): 12 s (1,760 k-points) and 32 s (3,696 k-points) on 16 vCPUs (AMD EPYC).", "Our DFT code, r²SCAN single point (8 atoms, 864 k-points): 42 s on 4 vCPUs (Intel Xeon).", "Together these used 15 vCPU-minutes."]}}